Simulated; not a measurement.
{"formula": "CoB2O4", "space_group": "C2/c", "property": "infrared spectrum", "method": {"name": "r²SCAN+U (U = 2.3 eV on Co), from the harmonic vibrations at Γ and the Born charges, with those charges from Berry phases, and with the electronic permittivity in HSE06", "program": "dft", "known_error": "In our tests of r²SCAN on 200 measured infrared and Raman lines of 41 crystals, half of the frequencies were within 1.6% and nine in ten within 7%, soft ones worst, but no intensity was compared with a measurement; none of those tests was on a magnet."}, "notes": ["In our tests HSE06's electronic permittivity was 5% below the measured one in MnO, and 7 to 25% below PBEsol+U's in four oxides.", "By symmetry, the optical modes are 10Ag + 11Bg, seen in Raman spectra alone; and 9Au + 9Bu, seen in infrared spectra alone.", "Only a few kinds of bond are examined in naming a mode's motion, so it may also stretch others.", "The lines are at their harmonic, transverse frequencies. Stability away from Γ wasn't calculated. Intensities are areas, averaged over directions and for a mole of the formula as it's written. A relative one has the largest as 100, and is null where symmetry forbids the line. Brackets give the direction of the field that is absorbed. Only the main shares of the kinetic energy are given.", "The remaining notes are on the crystal's structure and ground state.", "In our tests on oxides, the gap in r²SCAN with a U missed measured ones by 0.5 eV on average, and was about as often too wide as too narrow.", "r²SCAN+U can choose the wrong magnetic order, or give one to a crystal that really has none."], "structure": {"cell": {"a": 9.354, "b": 5.616, "c": 4.429, "beta": 108.42}, "sites": [["Co", "4e", 0, 0.1568, 0.25], ["B", "8f", 0.1865, 0.3922, 0.875], ["O", "8f", 0.139, 0.4131, 0.533], ["O", "8f", 0.1448, 0.1527, 0.9781]], "relaxed_in": "r²SCAN+U (U = 2.3 eV on Co)", "starting_structure": "a calculated one from the Materials Project"}, "values": {"infrared_active_lines": 18, "strongest_line_cm-1": 1011, "its_intensity_km_per_mol": 1815, "total_intensity_km_per_mol": 6344, "highest_polar_longitudinal_frequency_cm-1": 1255, "lines": [{"frequency_cm-1": 149, "symmetry": "Bg", "relative_intensity": null, "raman_active": true, "kinetic_energy": "Co 96%"}, {"frequency_cm-1": 186, "symmetry": "Ag", "relative_intensity": null, "raman_active": true, "kinetic_energy": "Co 96%"}, {"frequency_cm-1": 216, "symmetry": "Au (∥ b)", "relative_intensity": 10, "raman_active": false, "kinetic_energy": "Co 57%, O 34%"}, {"frequency_cm-1": 229, "symmetry": "Bu (⊥ b)", "relative_intensity": 13, "raman_active": false, "kinetic_energy": "Co 56%, O 37%"}, {"frequency_cm-1": 242, "symmetry": "Bg", "relative_intensity": null, "raman_active": true, "kinetic_energy": "Co 96%"}, {"frequency_cm-1": 269, "symmetry": "Bu (⊥ b)", "relative_intensity": 8, "raman_active": false, "kinetic_energy": "Co 51%, O 41%"}, {"frequency_cm-1": 301, "symmetry": "Ag", "relative_intensity": null, "raman_active": true, "kinetic_energy": "O 76%, B 23%"}, {"frequency_cm-1": 356, "symmetry": "Au (∥ b)", "relative_intensity": 0, "raman_active": false, "kinetic_energy": "O 96%"}, {"frequency_cm-1": 360, "symmetry": "Bg", "relative_intensity": null, "raman_active": true, "kinetic_energy": "O 94%"}, {"frequency_cm-1": 379, "symmetry": "Bu (⊥ b)", "relative_intensity": 0, "raman_active": false, "kinetic_energy": "O 84%"}, {"frequency_cm-1": 389, "symmetry": "Au (∥ b)", "relative_intensity": 1, "raman_active": false, "kinetic_energy": "O 83%, B 17%"}, {"frequency_cm-1": 409, "symmetry": "Ag", "relative_intensity": null, "raman_active": true, "kinetic_energy": "O 80%, B 19%"}, {"frequency_cm-1": 442, "symmetry": "Ag", "relative_intensity": null, "raman_active": true, "kinetic_energy": "O 91%"}, {"frequency_cm-1": 451, "symmetry": "Bg", "relative_intensity": null, "raman_active": true, "kinetic_energy": "O 78%, B 18%"}, {"frequency_cm-1": 453, "symmetry": "Bu (⊥ b)", "relative_intensity": 6, "raman_active": false, "kinetic_energy": "O 92%"}, {"frequency_cm-1": 501, "symmetry": "Au (∥ b)", "relative_intensity": 0, "raman_active": false, "kinetic_energy": "O 92%"}, {"frequency_cm-1": 567, "symmetry": "Bg", "relative_intensity": null, "raman_active": true, "kinetic_energy": "O 90%"}, {"frequency_cm-1": 598, "symmetry": "Ag", "relative_intensity": null, "raman_active": true, "kinetic_energy": "O 62%, B 38%"}, {"frequency_cm-1": 599, "symmetry": "Bg", "relative_intensity": null, "raman_active": true, "kinetic_energy": "O 83%, B 17%", "motion": "stretches B–O"}, {"frequency_cm-1": 635, "symmetry": "Ag", "relative_intensity": null, "raman_active": true, "kinetic_energy": "O 74%, B 26%", "motion": "stretches B–O"}, {"frequency_cm-1": 641, "symmetry": "Bu (⊥ b)", "relative_intensity": 3, "raman_active": false, "kinetic_energy": "O 85%"}, {"frequency_cm-1": 645, "symmetry": "Bg", "relative_intensity": null, "raman_active": true, "kinetic_energy": "B 68%, O 32%"}, {"frequency_cm-1": 707, "symmetry": "Ag", "relative_intensity": null, "raman_active": true, "kinetic_energy": "O 64%, B 36%"}, {"frequency_cm-1": 709, "symmetry": "Au (∥ b)", "relative_intensity": 4, "raman_active": false, "kinetic_energy": "O 91%"}, {"frequency_cm-1": 739, "symmetry": "Bu (⊥ b)", "relative_intensity": 12, "raman_active": false, "kinetic_energy": "O 86%"}, {"frequency_cm-1": 779, "symmetry": "Au (∥ b)", "relative_intensity": 46, "raman_active": false, "kinetic_energy": "B 66%, O 34%", "motion": "stretches B–O"}, {"frequency_cm-1": 789, "symmetry": "Bg", "relative_intensity": null, "raman_active": true, "kinetic_energy": "O 98%"}, {"frequency_cm-1": 851, "symmetry": "Bg", "relative_intensity": null, "raman_active": true, "kinetic_energy": "O 74%, B 26%", "motion": "stretches B–O"}, {"frequency_cm-1": 856, "symmetry": "Ag", "relative_intensity": null, "raman_active": true, "kinetic_energy": "O 98%"}, {"frequency_cm-1": 912, "symmetry": "Au (∥ b)", "relative_intensity": 11, "raman_active": false, "kinetic_energy": "B 56%, O 44%", "motion": "stretches B–O"}, {"frequency_cm-1": 922, "symmetry": "Bu (⊥ b)", "relative_intensity": 65, "raman_active": false, "kinetic_energy": "B 78%, O 22%", "motion": "stretches B–O"}, {"frequency_cm-1": 953, "symmetry": "Bu (⊥ b)", "relative_intensity": 20, "raman_active": false, "kinetic_energy": "B 75%, O 25%", "motion": "stretches B–O"}, {"frequency_cm-1": 978, "symmetry": "Ag", "relative_intensity": null, "raman_active": true, "kinetic_energy": "B 57%, O 43%", "motion": "stretches B–O"}, {"frequency_cm-1": 987, "symmetry": "Au (∥ b)", "relative_intensity": 32, "raman_active": false, "kinetic_energy": "O 70%, B 30%", "motion": "stretches B–O"}, {"frequency_cm-1": 1011, "symmetry": "Bu (⊥ b)", "relative_intensity": 100, "raman_active": false, "kinetic_energy": "B 60%, O 40%", "motion": "stretches B–O"}, {"frequency_cm-1": 1084, "symmetry": "Bg", "relative_intensity": null, "raman_active": true, "kinetic_energy": "B 92%", "motion": "stretches B–O"}, {"frequency_cm-1": 1097, "symmetry": "Ag", "relative_intensity": null, "raman_active": true, "kinetic_energy": "B 89%", "motion": "stretches B–O"}, {"frequency_cm-1": 1102, "symmetry": "Au (∥ b)", "relative_intensity": 17, "raman_active": false, "kinetic_energy": "B 89%", "motion": "stretches B–O"}, {"frequency_cm-1": 1124, "symmetry": "Bg", "relative_intensity": null, "raman_active": true, "kinetic_energy": "B 63%, O 37%", "motion": "stretches B–O"}]}, "ground_state": {"method": "r²SCAN+U", "program": "dft", "energy_above_hull_meV_per_atom": 47, "magnetic_order": "antiferromagnetic"}, "notes_on_the_results": {"notes": ["The Born charges, as means over directions and each element's atoms, are 2.38 for Co, 2.49 for B and −1.84 for O. A line's dipole needn't follow from the mean Born charges, since their principal values run from −2.44 to −1.09 for O."]}, "run_times": {"this_property": ["r²SCAN+U finite-difference Γ-point phonons with their ground state (28 atoms, 40 k-points, spin-polarised): 44 min on 16 vCPUs (AMD EPYC).", "r²SCAN+U single point with Berry-phase polarisation, 22 runs (28 atoms, 60 k-points, spin-polarised): 42 s to 2.2 min each on 16 vCPUs (AMD EPYC), summing to 37 min.", "HSE06 single point (28 atoms, 12 k-points, spin-polarised): 5.3 min on 16 vCPUs (AMD EPYC).", "HSE06 DFPT permittivity and Born charges with their ground state (28 atoms, 12 k-points, spin-polarised): 20 min on 16 vCPUs (AMD EPYC).", "Together these used 28 vCPU-hours."]}}